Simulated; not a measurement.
{"formula": "Cs2RbInP2", "space_group": "Ibam", "property": "point defect", "of": {"defect": "Rb vacancy"}, "method": {"name": "HSE06 supercell at one k-point, with the atoms held where r²SCAN+rVV10 left them after a search in PBEsol, and corrected for its size", "program": "VASP 6.6.1, with our DFT code for the band gap and the permittivities, and pydefect 0.10.1 for the correction"}, "notes": ["Charges from +1 to −1 were calculated, in a supercell of 48 atoms whose images lie 10.4 Å apart. There, at one mean-value k-point, away from Γ, VASP relaxed six defect structures with PBEsol, and then, with r²SCAN+rVV10, the best at each charge that the defect held. A relaxation stops, often at its first step in the second functional, once it is predicted to gain under 4 meV more in the first or 8 meV in the second, and that gain is counted. One that runs out of steps may have up to 50 meV left. The size correction (after Kumagai and Oba) uses a static permittivity of 9.5 to 14.1 by axis.", "The remaining notes are on the crystal's structure and ground state.", "The gap in r²SCAN+rVV10 is typically 20 to 30% too narrow, by our tests."], "caution": "Some of these results are doubtful; see the notes after them.", "values": {"stable_charges": null, "transition_levels": null}, "structure": {"cell": {"a": 7.793, "b": 15.658, "c": 6.931}, "sites": [["Cs", "8j", 0.2345, 0.3218, 0], ["Rb", "4a", 0, 0, 0.25], ["In", "4b", 0.5, 0, 0.25], ["P", "8j", 0.1808, 0.5909, 0]], "relaxed_in": "r²SCAN+rVV10", "starting_structure": "a calculated one from the Alexandria database"}, "ground_state": {"method": "r²SCAN+rVV10", "program": "our DFT code", "energy_above_hull_meV_per_atom": 0, "magnetic_order": "none"}, "notes_on_the_results": {"notes": ["VASP then ran HSE06 on four of the defect's structures and on the perfect cell, with the atoms held. Those are the states that were stable in r²SCAN or might become so, and the hybrid hasn't tested any other charge. The valence-band top is the perfect cell's highest level, moved by r²SCAN's step from its k-point to the true top, and the gap of 1.6 eV is HSE06's by our DFT code.", "Its levels in HSE06 aren't settled, since not every run finished soundly.", "Counting from the valence-band top, the study from r²SCAN+rVV10's energies, in the same gap, has (0/−1) at 0.51 eV.", "These further numbers aren't settled. By HSE06's own states, at 0 and −1, (0/−1) lies 0.42 eV above the valence-band top."], "on_the_method": {"known_error": "This sort of defect wasn't checked systematically, but donors' levels deeper than 0.1 eV were 0.3 eV from measured ones on average, and anion vacancies' 0.5 eV."}}, "run_times": {"this_property": ["Our DFT code, r²SCAN single point, 2 runs (12 atoms): 11 s (24 k-points) and 16 s (96 k-points) on 4 vCPUs (Intel Xeon).", "Our DFT code, r²SCAN single point with band energies, 3 runs (12 atoms): from 14 s (48 k-points, bands at 4 k-points) to 22 s (24 k-points, bands at 30 k-points) on 4 vCPUs (Intel Xeon), summing to 52 s.", "Our DFT code, HSE06 single point with band energies (12 atoms, 32 k-points, bands at 2 k-points): 1.7 min on 16 vCPUs (AMD EPYC).", "Our DFT code, r²SCAN DFPT Γ-point phonons, permittivity and Born charges with their ground state (12 atoms, 48 k-points, further k-points of its own for the field's response): 43 s on 16 vCPUs (AMD EPYC).", "pydefect, finite-size charge corrections, 10 runs: 1 to 4 s each on 4 vCPUs, summing to 29 s.", "Its runs, timed or not, include those on the perfect crystal, and the semilocal search for the defect's structures."]}}